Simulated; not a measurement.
{"formula": "Sb(HF2)F4", "space_group": "C2/m", "property": "refractive index and optical absorption", "method": {"name": "r²SCAN+rVV10 by independent particles, moved to HSE06's gap, without excitons, local fields, phonons or spin–orbit coupling", "program": "dft", "known_error": "In our tests on 54 crystals with direct gaps over 1.2 eV, it missed the refractive index measured below the gap by 3% on average, while Abbe numbers were about a quarter too high, and absorption near the edge was often only half the measured."}, "notes": ["Local fields would lower the index and the absorption most for light polarised perpendicular to its chains. If p, d or f levels of Sb form a band edge, spin–orbit coupling mixes them, which can brighten a weak or forbidden transition, though not one that parity forbids, and can shrink the spread between polarisations.", "The onsets rest on HSE06's gap, which is too narrow in such halides, and leave out excitons, which lower a real edge and so take back part of that error. In our tests on five, that gap lay from 1.5 eV under the measured edge of absorption to 0.3 above it.", "The remaining notes are on the crystal's structure and ground state.", "The gap of a halide in r²SCAN+rVV10 is typically 25 to 35% too narrow, by our tests."], "structure": {"cell": {"a": 5.09, "b": 8.345, "c": 5.275, "beta": 114.62}, "sites": [["Sb", "2a", 0, 0, 0], ["H", "2d", 0, 0.5, 0.5], ["F", "4i", 0.4188, 0, 0.2628], ["F", "8j", 0.0671, 0.156, 0.7818]], "relaxed_in": "r²SCAN+rVV10", "starting_structure": "a calculated one from the Alexandria database"}, "values": {"refractive_index_at_long_wavelengths": 1.44, "electronic_permittivity": 2.06, "refractive_index_at_589_nm": 1.44, "refractive_index_at_589_nm_by_polarisation": {"nearly perpendicular to the bc plane": 1.42, "along b": 1.44, "at 6° from c": 1.47}, "birefringence_at_long_wavelengths": 0.057, "birefringence_at_589_nm": 0.059, "abbe_number": 83, "onset_of_direct_absorption_at_1_per_μm_eV": 7.41, "onset_above_band_gap_eV": 0.62, "onset_of_direct_absorption_at_10_per_μm_eV": 7.85, "direct_absorption_at_589_nm_per_μm": 0, "efficiency_of_an_ideal_solar_cell_0.5_μm_thick_by_direct_absorption_percent": 0.0}, "ground_state": {"method": "r²SCAN+rVV10", "program": "dft", "energy_above_hull_meV_per_atom": 9, "magnetic_order": "none"}, "notes_on_the_results": {"notes": ["Every transition is moved up by 1.55 eV, which makes the least direct gap 7.08 eV, as in HSE06. The band gap in HSE06 is 6.79 eV, and without phonons nothing is absorbed between the two.", "The transition across r²SCAN+rVV10's least direct gap, at Γ, is forbidden or nearly so: its Kane energy 2|p|²/m is under 0.01 eV. The first transition at that point whose mean Kane energy is 1 eV or more lies 0.33 eV higher.", "Direct absorption that is under 1 per μm, but can still matter in a thick piece, begins at the least direct gap of 7.08 eV.", "Some polarisation reaches 1 per μm at 7.33 eV, and at 7.74 eV all of them do, a spread of 0.41 eV. The first polarisation lies at 11° from c and the last nearly perpendicular to the bc plane, 88° apart.", "Up to 14 eV, the mean ε₂, smoothed by 0.1 eV, has peaks of 1.1 at 8.6 eV, 0.81 at 10.0 eV and 1.9 at 11.4 eV."]}, "run_times": {"this_property": ["HSE06 single point with band energies (8 atoms, 63 k-points, bands at 5 k-points): 8 s on 16 vCPUs (AMD EPYC).", "r²SCAN+rVV10 single point with independent-particle optics (8 atoms, 180 k-points, 54 bands, k·p interpolation between the k-points): 35 s on 4 vCPUs (Intel Xeon).", "r²SCAN+rVV10 single point with independent-particle optics (8 atoms, 180 k-points, 1 k-point for the optics, 17 empty bands): 14 s on 4 vCPUs (Intel Xeon).", "Together these used 5.4 vCPU-minutes."]}}